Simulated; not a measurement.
{"formula": "Sr2MgZn7", "space_group": "P-4m2", "property": "electric field gradients and quadrupole couplings", "method": {"name": "r²SCAN", "program": "dft", "known_error": "In our tests on 74 crystals, 83 quadrupole couplings of various elements lay typically 10% from the measured ones, and within 25% four times in five, though small ones can be far off."}, "caution": "Some of these results are doubtful; see the notes after them.", "structure": {"cell": {"a": 4.341, "c": 11.098}, "sites": [["Sr", "2g", 0, 0.5, 0.2626], ["Mg", "1a", 0, 0, 0], ["Zn", "1b", 0.5, 0.5, 0], ["Zn", "1c", 0.5, 0.5, 0.5], ["Zn", "1d", 0, 0, 0.5], ["Zn", "2g", 0, 0.5, 0.6224], ["Zn", "2g", 0, 0.5, 0.8538]], "relaxed_in": "r²SCAN", "starting_structure": "a calculated one from the Alexandria database"}, "values": {"sites": null}, "ground_state": {"method": "r²SCAN", "program": "dft", "energy_above_hull_meV_per_atom": 21, "magnetic_order": "none"}, "notes_on_the_results": {"notes": ["The gradients are for atoms at rest. Vzz is the tensor's principal value of largest size, in 10²¹ V/m², and η its asymmetry. C_Q is the size of eQVzz/h, for ⁶⁷Zn, which has spin 5/2 and Q = +122 mb (Stone, IAEA, INDC(NDS)-0833, 2021). A site's number counts its element's sites in the structure's order. None is given as a value, since a gradient at Zn didn't settle.", "At Zn1, Vzz = −1.54 along c and η = 0, so ⁶⁷Zn has C_Q = 4.54 MHz and its highest NQR line at 1.36 MHz. A coarser mesh of k-points changes it by 10%.", "At Zn2, Vzz = −0.37 along c and η = 0, so ⁶⁷Zn has C_Q = 1.09 MHz and its highest NQR line at 0.327 MHz. A coarser mesh of k-points changes it by 13%.", "The gradient at Zn3 didn't settle, since its Vzz of about −0.17 changes by 0.05 on a coarser mesh of k-points.", "At Zn4, Vzz = +0.064 at right angles to c and η = 0.96, so ⁶⁷Zn has C_Q = 0.190 MHz and its highest NQR line at 0.050 MHz. A coarser mesh of k-points changes it by 12%.", "At Zn5, Vzz = −1.72 along c (towards a neighbouring Zn) and η = 0.38, so ⁶⁷Zn has C_Q = 5.07 MHz and its highest NQR line at 1.48 MHz.", "Vzz at other sites: Sr +2.05, Mg −0.67.", "At another element's site that isn't called unsure, a coarser mesh of k-points may change the gradient by up to a quarter, or by 0.04 × 10²¹ V/m² where it is small."]}, "run_times": {"this_property": ["r²SCAN single point with electric field gradients, 2 runs (10 atoms): 16 s (968 k-points) and 26 s (1,960 k-points) on 16 vCPUs (AMD EPYC)."]}}